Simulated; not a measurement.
{"formula": "La3SnO6", "space_group": "Cmc2_1", "property": "plasma frequency and Fermi velocity", "method": {"name": "r²SCAN", "program": "The DFT code and BoltzTraP2 26.3.1", "known_error": "In our tests on 28 metals, its plasma frequencies missed the measured ones by 13% in the median and were mostly too high, most of all in the magnets Fe and FeSn, at 1.7 and 2.6 times the measured."}, "caution": "Some of these results are doubtful; see the notes after them.", "values": {"plasma_frequency_eV": null, "rms_fermi_velocity_1e5_m_per_s": null, "resistivity_times_mean_free_path_1e-16_ohm_m2": null}, "structure": {"cell": {"a": 9.49, "b": 11.815, "c": 5.884}, "sites": [["La", "4a", 0, 0.1029, 0], ["La", "8b", 0.1983, 0.3914, 0.0483], ["Sn", "4a", 0, 0.335, 0.5611], ["O", "4a", 0, 0.273, 0.2232], ["O", "4a", 0, 0.4793, 0.7962], ["O", "8b", 0.1515, 0.2461, 0.7365], ["O", "8b", 0.1596, 0.0117, 0.2748]], "relaxed_in": "r²SCAN", "starting_structure": "a calculated one from the Alexandria database"}, "ground_state": {"method": "r²SCAN", "program": "dft", "energy_above_hull_meV_per_atom": 118, "magnetic_order": "none"}, "notes_on_the_results": {"notes": ["The sums over the Fermi surface are at 300 K, without spin–orbit coupling. The plasma frequency is Drude's, unscreened. All electrons are taken to have one mean free path λ, which isn't calculated. Correlations that make electrons heavier are left out. The figures below failed a check, so they are only a guide, and aren't given as values.", "The plasma frequency is 2.42 eV along c, 0.03 along b and 0.02 along a, with a root mean square of 1.39. The root-mean-square velocity is 4.04 × 10⁵ m/s. On their own k-mesh, these sums have 0.075 states per eV and atom at the Fermi level.", "The resistivity times λ is 35.3 × 10⁻¹⁶ Ω m² along c, over 100000 along b and over 100000 along a, with a harmonic mean of 106. A product of over 999 isn't given as a value, since it is only rough, and the k-mesh's noise can make it far too low.", "These figures aren't settled: between the two densest k-meshes that were used, the lowest, the middle and the highest plasma frequency differ by 0.27, 0.08 and 0.18 eV, and their root mean square by 7%.", "A check of the slopes at some points suggests that the interpolation makes the plasma frequency about 4% too high.", "The remaining notes are on the crystal's structure and ground state.", "The ground state's bands, in r²SCAN, touch or overlap only slightly, and that functional can close a real gap."]}, "run_times": {"this_property": ["r²SCAN single point with band energies, 29 runs (20 atoms, 180 k-points): from 29 s (bands at 47 k-points) to 4.4 min (bands at 1,213 k-points) on 16 vCPUs (AMD EPYC), summing to 79 min.", "BoltzTraP2, band interpolation and Boltzmann transport, 5 runs (20 atoms, 2 bands): from 2 s (47 irreducible k-points) to 21 s (1,969 irreducible k-points) on 4 vCPUs (AMD EPYC), summing to 33 s.", "BoltzTraP2, band interpolation and Boltzmann transport, 2 runs (20 atoms, 2 bands): 1.9 min (5,381 irreducible k-points) and 14 min (14,553 irreducible k-points) on 32 vCPUs.", "Together these used 30 vCPU-hours."]}}